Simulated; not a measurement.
{"formula": "U3VSb5", "space_group": "P6_3/mcm", "property": "Bader charges", "method": {"name": "r²SCAN, with Bader's analysis of the density", "program": "our DFT code", "known_error": "In our tests on over 100 crystals, our DFT code's and VASP's mean charges of an element differed by 0.01 e in the median, and by about 0.3 e at most, in perchlorates, where our DFT code's match a calculation with all the electrons."}, "notes": ["Sites are numbered by element in the order of the structure's list, and are given only where an element's atoms differ by 0.05 e or more.", "A Bader charge is not an oxidation state: in a salt it's usually smaller, and in an alloy it also counts how the atoms share the space.", "Our own script averages the atoms' charges, and gives any maximum of the density on a bond between two like atoms of a non-metal or metalloid to those atoms.", "Electrons between the atoms, as in an electride, count as an atom's unless the density has a maximum there.", "The values leave out spin–orbit coupling.", "The remaining notes are on the crystal's structure and ground state.", "A partly filled 5f shell has several states in r²SCAN, and a calculation can end in one that is up to 0.1 eV per atom above the lowest, with another gap and another ranking of the magnetic orders. In our tests, r²SCAN's volumes for metals with moments on uranium ran from 4% too small to 7% too large.", "DFT can miss strong correlation in the 5f bands of uranium, so the real states at the Fermi level may be quite different.", "r²SCAN can give a metal moments that are too large, or that the real one lacks, and can choose the wrong order."], "caution": "The crystal's structure or ground state is in some doubt; see the notes after the results.", "values": {"mean_charges_e": {"U": 1.41, "V": 0.92, "Sb": -1.03}, "charges_of_unlike_sites_e": {"Sb1": -0.89, "Sb2": -1.12}, "mean_basin_volumes_Å3": {"U": 22.7, "V": 12.9, "Sb": 29.7}}, "structure": {"cell": {"a": 9.244, "c": 6.211}, "sites": [["U", "6g", 0.387, 0, 0.25], ["V", "2b", 0, 0, 0], ["Sb", "4d", "1/3", "2/3", 0], ["Sb", "6g", 0.744, 0, 0.25]], "relaxed_in": "r²SCAN", "starting_structure": "a calculated one from the Materials Project"}, "ground_state": {"method": "r²SCAN", "program": "our DFT code", "energy_above_hull_meV_per_atom": 0, "magnetic_order": "ferromagnetic"}, "notes_on_the_results": {"notes": ["The remaining notes are on the crystal's structure and ground state.", "The ground state's moments on uranium are the spins alone, without the orbital moments that spin–orbit coupling brings. The real moments on uranium, and their order, may be quite different, and in many such metals they vanish."]}, "run_times": {"this_property": ["Our DFT code, r²SCAN single point with Bader charges (18 atoms, 216 k-points, spin-polarised): 2.0 min on 16 vCPUs (AMD EPYC)."]}}